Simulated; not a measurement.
{"material": "amorphous SiO₂/largely crystalline HfO₂ with an oxide layer of 50% Lu and 50% Y", "family": "dipole layers between amorphous silica and largely crystalline hafnia", "design": {"dopant": "Lu", "codopant": "Y", "share": 50}, "added_cations_1e14_per_cm2": {"Lu": 3.63, "Y": 3.63}, "method": "Learned potentials made this structure. NEP89 quenched the two films, and PET-MAD relaxed them, and then, with every mass set to 25 u, melted the middle of the stack at 5000 K, held it at 3200 K for 4.5 ps, cooled it to 1400 K in 9 ps and then to 100 K, and relaxed it. r²SCAN at 500 eV (PAW, Γ point, dipole correction) then relaxed it for up to 12 steps, towards 0.12 eV/Å. Atoms tagged 0 stayed where the potentials put them, and those tagged 2 moved as one body. The undoped stacks' and crystalline oxides' values were calculated beforehand in the DFT code, with the same PAW files. A threshold shift is the vacuum step of a blank, which is the same stack with a layer of HfO₂, less this stack's.", "check_against_measurements": "This method missed its check: for six elements, differences between mean shifts were 0.32 V off, where 0.25 was allowed and predicting no change gives 0.44. That supports a large change's direction, and not its size. The other quantities are unchecked. No measured shift was compared for Lu. Measured with Y alone, in other stacks: −0.14 V for 0.1 nm of its oxide, and −0.22 V for 0.7 nm (Zheng et al., IEEE Transactions on Electron Devices, 2022).", "limits": "There is no silicon channel, gate metal or fixed charge, and the layer was put at the interface by hand. The potentials have no explicit long-range electrostatics. PET-MAD's energies favour large dipoles more than r²SCAN's do, so it probably exaggerates differences between layers. The slab's free faces can set its gap. The melt's height is fixed by an assumed volume for each oxide, which the added thickness mostly repeats.", "note": "This is one small glass. Its step scatters from glass to glass by 0.6 to 1.2 V, depending on the layer, so only the mean of many is a prediction. A state's shares are as the DFT code divides it among the atoms, and another division would give other shares.", "zero_of_the_shifts": "The blank only adds HfO₂ to HfO₂, which should shift nothing, yet its vacuum step lies 0.26 ± 0.05 V from that of the stack with no layer, for an unknown cause. So the zero of these shifts is unsure by about that much, and those from the blank were mostly more negative than the measured ones.", "threshold_shift_of_all_cells_V": {"mean": -0.373, "standard_error": 0.077, "cells": 128, "mean_from_the_stack_with_no_layer": -0.108}, "r2SCAN": {"vacuum_step_hafnia_less_silica_eV": -1.579, "slab_gap_eV": 3.977, "highest_filled_state_shares": {"O": 0.95, "Si": 0.02, "Hf": 0.01, "Lu": 0.0, "Y": 0.02}, "lowest_empty_state_shares": {"O": 0.39, "Si": 0.0, "Hf": 0.49, "Lu": 0.01, "Y": 0.11}, "threshold_shift_V": -0.327, "largest_force_left_eV_per_angstrom": 0.114, "dopants": {"Lu": {"effective_coordination_number": 4.78, "oxygen_bond_angstrom": 2.182, "share_of_its_oxygens_on_Si": 0.31, "share_of_its_oxygens_on_Hf": 0.69}, "Y": {"effective_coordination_number": 4.97, "oxygen_bond_angstrom": 2.246, "share_of_its_oxygens_on_Si": 0.43, "share_of_its_oxygens_on_Hf": 0.62}}, "Si_O_Si_bridges": 42, "oxygens_on_one_Si": 13, "O_O_bonds": 0}, "structure_from_the_learned_potentials": {"cell_angstrom": [10.5, 10.5, 29.0], "elements": "O O O O O Si O Si O O O O Si O Si O Si O Si O O O O Si O Si Si Si O Si O O O Si O Si Si O Si Si O O Si O O Si O Si O O O O O O O Si Si O O O O Si O O O O O O Si O O Si O Hf O O O O Hf Hf O O Hf O O Hf O O Hf O Hf O O O O O Hf O Hf O O O O O O O Hf O O O Hf Hf Hf O O Hf O Hf Hf O O O Hf Hf Hf O O O O O O Hf Hf Hf O O Hf O O O O O O Hf O O Lu O O O O O O Y Y Lu Lu O Lu Y Y O O O", "tags": "00010111010101100110000000010110111000000010110111001100010111111011110112222121121122112121222212112222122121122112121222111122211211121111121211111111111111111111", "positions_angstrom": [[1.98, 3.914, 7.902], [7.871, 2.614, 8.02], [5.545, 5.747, 6.524], [4.841, 8.335, 10.365], [4.013, 0.08, 5.944], [9.731, 0.554, 11.076], [3.553, 5.053, 10.347], [9.818, 3.548, 15.006], [9.98, 6.447, 5.142], [9.308, 4.355, 16.305], [4.756, 4.007, 8.292], [9.321, 9.473, 11.22], [0.583, 4.335, 8.632], [7.164, 9.242, 9.966], [4.237, 9.516, 11.304], [0.914, 9.46, 8.882], [7.845, 2.907, 6.405], [8.498, 3.134, 14.165], [1.874, 0.109, 9.516], [8.814, 4.104, 5.884], [8.344, 1.584, 5.57], [6.611, 7.559, 8.201], [1.002, 4.284, 5.488], [5.262, 9.753, 6.56], [1.362, 9.98, 6.368], [8.335, 0.04, 6.092], [10.143, 5.045, 5.983], [8.138, 1.82, 13.301], [5.351, 8.254, 5.936], [7.592, 5.394, 10.958], [6.994, 2.126, 12.21], [2.798, 0.661, 8.196], [0.162, 2.188, 15.326], [8.014, 8.472, 11.122], [4.993, 2.849, 10.721], [9.176, 7.733, 5.781], [5.084, 4.227, 6.722], [10.095, 8.07, 7.077], [2.203, 3.553, 6.314], [0.196, 9.522, 7.433], [6.27, 3.27, 6.154], [4.989, 9.603, 8.147], [5.42, 1.842, 11.904], [9.394, 0.018, 7.347], [8.428, 4.133, 10.269], [4.873, 4.275, 9.891], [2.123, 1.965, 6.009], [2.115, 4.85, 11.086], [9.51, 1.251, 12.576], [6.139, 5.24, 10.225], [6.756, 10.362, 6.431], [8.835, 9.25, 5.163], [1.913, 5.926, 12.235], [4.051, 9.07, 12.858], [10.26, 2.956, 8.804], [2.582, 0.539, 6.596], [6.294, 7.138, 6.654], [2.927, 10.111, 10.62], [7.734, 7.048, 5.973], [7.24, 8.417, 12.594], [8.696, 1.397, 10.152], [9.115, 3.811, 17.818], [8.191, 2.453, 17.702], [0.341, 4.414, 14.129], [0.746, 0.826, 10.51], [10.331, 5.324, 7.585], [5.359, 0.235, 11.469], [0.914, 5.093, 9.993], [8.754, 2.806, 9.36], [4.618, 1.804, 13.315], [3.7, 4.014, 5.906], [5.891, 8.67, 9.152], [7.028, 8.785, 15.514], [1.938, 7.374, 22.33], [5.435, 0.691, 23.858], [0.187, 1.004, 22.031], [5.434, 3.498, 23.796], [3.993, 2.746, 19.131], [8.938, 2.124, 22.325], [0.885, 0.606, 16.519], [0.01, 4.264, 18.579], [1.935, 0.691, 23.853], [4.491, 0.98, 18.361], [0.281, 1.863, 18.04], [5.439, 8.751, 23.804], [5.439, 7.375, 22.334], [1.636, 1.844, 20.222], [0.984, 9.98, 18.698], [3.688, 10.04, 23.429], [2.116, 7.204, 19.938], [0.189, 10.042, 23.427], [5.84, 1.094, 19.972], [3.687, 1.005, 22.038], [8.938, 5.939, 23.855], [5.433, 5.937, 23.858], [7.192, 8.783, 21.853], [2.603, 9.139, 14.454], [0.187, 6.257, 22.036], [5.479, 8.38, 16.905], [5.58, 5.125, 19.637], [1.936, 5.938, 23.851], [3.687, 6.258, 22.035], [1.934, 3.498, 23.79], [7.187, 6.259, 22.042], [2.255, 0.722, 14.701], [3.681, 3.528, 21.84], [0.185, 4.787, 23.42], [5.878, 7.891, 20.054], [0.187, 8.778, 21.85], [6.414, 9.94, 17.986], [10.358, 0.818, 19.756], [3.684, 4.788, 23.422], [5.436, 2.124, 22.329], [8.738, 9.992, 19.636], [3.342, 3.839, 14.957], [7.189, 10.041, 23.434], [3.864, 9.547, 18.249], [1.936, 2.123, 22.322], [3.632, 5.649, 15.88], [1.941, 8.749, 23.799], [8.936, 3.5, 23.794], [0.182, 3.529, 21.837], [3.646, 5.661, 19.308], [1.992, 3.036, 18.673], [0.334, 6.018, 19.627], [9.53, 10.185, 16.534], [7.186, 3.532, 21.843], [7.188, 1.009, 22.044], [8.939, 8.75, 23.807], [3.866, 7.042, 17.688], [5.41, 6.521, 15.566], [7.186, 4.789, 23.427], [6.875, 9.814, 20.016], [2.127, 8.494, 18.215], [9.004, 6.831, 20.208], [8.942, 0.692, 23.855], [7.156, 6.442, 19.448], [2.005, 4.727, 19.953], [5.562, 1.676, 16.835], [2.49, 6.973, 15.013], [7.273, 7.358, 17.715], [3.696, 8.782, 21.848], [1.053, 8.758, 13.464], [8.939, 7.377, 22.335], [2.037, 3.328, 11.633], [7.448, 0.799, 14.383], [4.054, 1.855, 15.372], [9.252, 7.001, 14.975], [1.699, 9.188, 16.331], [2.735, 1.544, 17.22], [8.266, 6.907, 10.67], [8.864, 2.139, 20.251], [8.044, 4.735, 18.654], [6.879, 3.078, 19.554], [0.654, 6.668, 13.724], [9.158, 8.075, 16.758], [6.023, 9.772, 13.811], [0.328, 7.179, 18.0], [7.621, 0.68, 16.581], [7.29, 6.722, 14.196], [1.785, 2.797, 13.587], [3.032, 4.695, 17.612], [7.47, 5.362, 12.558], [4.582, 9.584, 15.477]]}, "structure_after_r2SCAN": {"cell_angstrom": [10.5, 10.5, 29.0], "elements": "O O O O O Si O Si O O O O Si O Si O Si O Si O O O O Si O Si Si Si O Si O O O Si O Si Si O Si Si O O Si O O Si O Si O O O O O O O Si Si O O O O Si O O O O O O Si O O Si O Hf O O O O Hf Hf O O Hf O O Hf O O Hf O Hf O O O O O Hf O Hf O O O O O O O Hf O O O Hf Hf Hf O O Hf O Hf Hf O O O Hf Hf Hf O O O O O O Hf Hf Hf O O Hf O O O O O O Hf O O Lu O O O O O O Y Y Lu Lu O Lu Y Y O O O", "tags": "00010111010101100110000000010110111000000010110111001100010111111011110112222121121122112121222212112222122121122112121222111122211211121111121211111111111111111111", "positions_angstrom": [[1.98, 3.914, 7.902], [7.871, 2.614, 8.02], [5.545, 5.747, 6.524], [4.91, 8.375, 10.368], [4.013, 0.08, 5.944], [9.762, 0.543, 11.032], [3.616, 5.141, 10.261], [10.092, 3.475, 14.923], [9.98, 6.447, 5.142], [9.792, 4.17, 16.333], [4.756, 4.007, 8.292], [9.417, 9.449, 11.136], [0.583, 4.335, 8.632], [7.233, 9.246, 9.922], [4.332, 9.603, 11.253], [0.914, 9.46, 8.882], [7.845, 2.907, 6.405], [8.668, 3.111, 14.2], [1.892, 0.104, 9.51], [8.814, 4.104, 5.884], [8.344, 1.584, 5.57], [6.611, 7.559, 8.201], [1.002, 4.284, 5.488], [5.262, 9.753, 6.56], [1.362, 9.98, 6.368], [8.335, 0.04, 6.092], [10.143, 5.045, 5.983], [8.196, 1.882, 13.255], [5.351, 8.254, 5.936], [7.667, 5.406, 10.891], [7.026, 2.271, 12.22], [2.798, 0.661, 8.196], [0.448, 2.101, 15.105], [8.124, 8.442, 11.026], [5.074, 2.924, 10.654], [9.176, 7.733, 5.781], [5.084, 4.227, 6.722], [10.095, 8.07, 7.077], [2.203, 3.553, 6.314], [0.196, 9.522, 7.433], [6.27, 3.27, 6.154], [4.989, 9.603, 8.147], [5.475, 1.932, 11.843], [9.394, 0.018, 7.347], [8.456, 4.114, 10.24], [4.935, 4.345, 9.854], [2.123, 1.965, 6.009], [2.2, 4.845, 10.991], [9.501, 1.221, 12.523], [6.201, 5.307, 10.179], [6.756, 10.362, 6.431], [8.835, 9.25, 5.163], [2.091, 5.854, 12.206], [4.233, 9.136, 12.802], [10.26, 2.956, 8.804], [2.582, 0.539, 6.596], [6.294, 7.138, 6.654], [2.975, 10.138, 10.607], [7.734, 7.048, 5.973], [7.404, 8.348, 12.513], [8.705, 1.368, 10.119], [9.679, 3.515, 17.844], [8.394, 2.407, 17.588], [0.542, 4.358, 13.982], [0.779, 0.842, 10.497], [10.331, 5.324, 7.585], [5.443, 0.333, 11.388], [0.938, 5.113, 9.979], [8.76, 2.786, 9.347], [4.545, 1.967, 13.166], [3.7, 4.014, 5.906], [5.93, 8.691, 9.136], [7.315, 8.731, 15.364], [2.35, 7.438, 22.147], [5.848, 0.755, 23.675], [0.6, 1.068, 21.848], [5.847, 3.562, 23.613], [4.397, 2.87, 19.013], [9.351, 2.188, 22.142], [1.159, 0.637, 16.403], [0.512, 4.351, 18.528], [2.348, 0.755, 23.67], [4.725, 1.05, 18.327], [0.393, 2.099, 17.885], [5.852, 8.815, 23.621], [5.851, 7.439, 22.151], [2.044, 1.88, 20.022], [1.334, 10.18, 18.454], [4.101, 10.104, 23.246], [2.469, 7.326, 19.833], [0.602, 10.106, 23.244], [6.197, 1.087, 19.811], [4.1, 1.07, 21.855], [9.35, 6.003, 23.672], [5.845, 6.002, 23.674], [7.604, 8.847, 21.67], [2.831, 9.128, 14.374], [0.6, 6.322, 21.852], [5.814, 8.354, 16.805], [5.985, 5.15, 19.403], [2.348, 6.002, 23.668], [4.1, 6.322, 21.852], [2.346, 3.562, 23.607], [7.599, 6.323, 21.859], [2.551, 0.71, 14.671], [4.093, 3.592, 21.657], [0.597, 4.851, 23.237], [6.305, 7.857, 19.875], [0.6, 8.842, 21.666], [6.84, 9.844, 17.837], [10.715, 0.875, 19.649], [4.096, 4.852, 23.238], [5.849, 2.188, 22.146], [9.138, 10.039, 19.534], [3.573, 3.881, 14.937], [7.601, 10.105, 23.25], [4.177, 9.617, 18.212], [2.349, 2.187, 22.139], [3.916, 5.682, 15.803], [2.353, 8.813, 23.616], [9.348, 3.564, 23.611], [0.595, 3.593, 21.654], [4.057, 5.79, 19.232], [2.358, 3.199, 18.573], [0.727, 6.094, 19.519], [9.811, 10.224, 16.395], [7.598, 3.596, 21.66], [7.6, 1.073, 21.861], [9.352, 8.814, 23.624], [4.163, 7.143, 17.575], [5.713, 6.478, 15.496], [7.598, 4.853, 23.243], [7.264, 9.822, 19.832], [2.445, 8.581, 18.101], [9.411, 6.941, 20.049], [9.355, 0.756, 23.672], [7.622, 6.376, 19.262], [2.46, 4.847, 19.906], [5.8, 1.601, 16.766], [2.768, 6.994, 14.93], [7.683, 7.266, 17.533], [4.108, 8.846, 21.665], [1.268, 8.736, 13.414], [9.351, 7.441, 22.152], [2.158, 3.298, 11.459], [7.464, 0.84, 14.291], [4.299, 1.896, 15.311], [9.532, 6.952, 14.891], [1.943, 9.204, 16.235], [2.97, 1.662, 17.15], [8.364, 6.891, 10.548], [9.285, 2.217, 20.066], [8.593, 4.624, 18.659], [7.132, 3.129, 19.3], [0.905, 6.637, 13.701], [9.524, 8.081, 16.625], [6.24, 9.669, 13.739], [0.702, 7.26, 17.888], [7.884, 0.681, 16.451], [7.555, 6.658, 14.161], [2.106, 2.817, 13.438], [3.402, 4.792, 17.559], [7.607, 5.357, 12.489], [4.834, 9.462, 15.409]]}, "run_times": ["melt and quench of 2 cells with the learned potential PET-MAD, 64 runs (164 atoms): 2,047 to 5,212 s each on 4 vCPUs (AMD EPYC, Intel Xeon).", "r²SCAN relaxation, 128 runs (164 atoms): 135 to 1,045 s each on 16 vCPUs (AMD EPYC, Intel Xeon).", "HSE06 single point, 4 runs (164 atoms): 810 to 1,024 s each on 16 vCPUs (Intel Xeon)."]}